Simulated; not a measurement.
{"formula": "Nb5Si3", "space_group": "P6_3/mcm", "property": "dilute substitutional solute", "of": {"solute": "Pd"}, "method": {"name": "r²SCAN supercell, relaxed in a fixed cell and corrected for its strain", "program": "dft", "known_error": "In pure non-magnetic metals, plain r²SCAN missed 22 measured heats of solution by 0.13 eV on average and up to 0.5, 32 changes of volume by 0.6 Å³ and up to 3.8, with transition metals' the worst, and 18 bindings with a vacancy by 0.07 eV and up to 0.2, and all three heats at saturation were 0.3 to 0.7 eV too high; no compound was checked."}, "notes": ["One atom of Pd took the place of one of Nb or Si in a supercell of 96 atoms that repeats every 10.5 Å, and the atoms were relaxed in the fixed cell. Each of three unlike sites was calculated.", "An element's sites are numbered in the order in which the structure lists them.", "The remaining notes are on the crystal's structure and ground state.", "A real form can lie above another if it is made at high pressure or temperature. DFT can also misrank two forms, as r²SCAN puts rutile above anatase, and hcp Co above bcc."], "values": {"replaces": "Nb", "site": ["Nb", "6g", 0.2506, 0, 0.25], "heat_of_solution_from_its_element_eV": 0.22, "chemical_potential_of_the_replaced_atom_for_that_heat_from_its_element_eV": -0.26, "heat_of_solution_at_saturation_eV": 0.73, "change_of_volume_Å3_per_solute_atom": -2.7}, "structure": {"cell": {"a": 7.557, "c": 5.25}, "sites": [["Nb", "4d", "1/3", "2/3", 0], ["Nb", "6g", 0.2506, 0, 0.25], ["Si", "6g", 0.607, 0, 0.25]], "relaxed_in": "r²SCAN", "starting_structure": "a calculated one from the Materials Project"}, "ground_state": {"method": "r²SCAN", "program": "dft", "energy_above_hull_meV_per_atom": 107, "magnetic_order": "none"}, "notes_on_the_results": {"notes": ["Its heat of solution on Nb2 is 0.22 eV, counted from fcc Pd (space group Fm-3m, ferromagnetic in r²SCAN, unlike the real metal; the moments lower that metal by about 10 meV per Pd atom). By these energies the host lies above a mixture of other phases, and so can't grow in equilibrium. The conditions that those would set stand in for its growth, with a chemical potential, counted from the element at 0 K, of −0.26 eV for Nb. The heat would be 0.25 eV on Si and 0.71 eV on Nb1. At saturation the heat on Nb2 is 0.73 eV, with chemical potentials, counted from the elements at 0 K, of −0.51 eV for Pd and −0.26 eV for Nb, in equilibrium with solid Nb₂Si (structure by analogy) and solid NbPdSi from the Materials Project. That heat depends on how stable solid Nb₂Si really is, for which only a predicted structure was used. The higher the heat at saturation, the less dissolves. The host lies 46 meV per atom above its competing phases of other formulas, and is taken as level with them for the chemical potentials, which is a convention: setting them by the host and some of those phases could move a heat by many times that much.", "With the Pd on Nb2, relaxing moves the nearest atoms: 5 Si by between 0.09 Å inwards and 0.06 Å outwards. The Pd ends 0.09 Å off the site, and as nearest neighbours has 5 Si at 2.50 to 2.93 Å. By the cell's stress and the host's bulk modulus, each atom of Pd would shrink the crystal by 2.7 Å³, or 17% of a mean atom's volume. The Pd has next to no moment.", "On Si the Pd would change the volume by +3.0 Å³, and has 9 Nb at 2.68 to 2.99 Å and 2 Si at 2.99 to 3.08 Å. On Nb1 it would change the volume by −2.5 Å³, and has 6 Si at 2.51 to 2.91 Å and 2 Nb at 2.66 Å.", "No site between the atoms was calculated. Each cell was relaxed again after the Pd had been pushed 0.3 Å off its place, so that no symmetry could hold it. That lowered the cell's energy by 0.05 eV for the lone Pd on Si and 0.15 eV for the lone Pd on Nb1, and the results above are for those forms. A lower form may still have been missed. Zero-point motion and the entropy of vibrations are left out.", "The remaining notes are on the crystal's structure and ground state.", "The crystal lies 107 meV per atom above another structure of this formula, a measured one (COD 1528784) in space group I4/mcm."]}, "run_times": {"this_property": ["Choice of a supercell: 2 s on 16 vCPUs (AMD EPYC).", "r²SCAN single point, 18 runs: from 11 s (16 atoms, 900 k-points) to 11 min (96 atoms, 150 k-points) on 16 vCPUs, summing to 69 min.", "r²SCAN relaxation in a fixed cell, 11 runs (96 atoms, 12 k-points): from 50 s (5 steps) to 4.8 min (16 steps) on 16 vCPUs (AMD EPYC), summing to 24 min.", "Together these used 25 vCPU-hours.", "Its runs, timed or not, include those on the perfect crystal, but not any shared ones behind its elements' energies and its competing phases."]}}